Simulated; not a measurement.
{"formula": "CaMgIn", "space_group": "Pnma", "property": "plasma frequency and Fermi velocity", "method": {"name": "r²SCAN", "program": "The DFT code and BoltzTraP2 26.3.1", "known_error": "In our tests on 28 metals, its plasma frequencies missed the measured ones by 13% in the median and were mostly too high, most of all in the magnets Fe and FeSn, at 1.7 and 2.6 times the measured."}, "notes": ["BoltzTraP2 interpolated the bands from 1904 irreducible k-points. The sums over the Fermi surface are at 300 K, without spin–orbit coupling. The plasma frequency is Drude's, unscreened. All electrons are taken to have one mean free path λ, which isn't calculated. Correlations that make electrons heavier are left out."], "structure": {"cell": {"a": 7.741, "b": 4.85, "c": 8.791}, "sites": [["Ca", "4c", 0.0117, 0.25, 0.1935], ["Mg", "4c", 0.1623, 0.25, 0.5655], ["In", "4c", 0.2761, 0.25, 0.8888]], "relaxed_in": "r²SCAN", "starting_structure": "a calculated one from the Alexandria database"}, "values": {"plasma_frequency_eV": 3.45, "rms_fermi_velocity_1e5_m_per_s": 4.56, "resistivity_times_mean_free_path_1e-16_ohm_m2": 20.5, "lowest_plasma_frequency_eV": 3.14, "highest_plasma_frequency_eV": 3.94, "resistivity_times_mean_free_path_along_best_axis_1e-16_ohm_m2": 16.3, "resistivity_times_mean_free_path_along_worst_axis_1e-16_ohm_m2": 26.6}, "ground_state": {"method": "r²SCAN", "program": "dft", "energy_above_hull_meV_per_atom": 6, "magnetic_order": "none"}, "notes_on_the_results": {"notes": ["The plasma frequency is 3.94 eV along b, 3.22 along a and 3.14 along c, with a root mean square of 3.45. On their own k-mesh, these sums have 0.60 states per eV and atom at the Fermi level.", "The resistivity times λ is 16.3 × 10⁻¹⁶ Ω m² along b, 21.1 along a and 26.6 along c, with a harmonic mean of 20.5.", "The remaining notes are on the crystal's structure and ground state.", "The crystal lies 6 meV per atom above another structure of this formula, one from OQMD in space group P-62m."]}, "run_times": {"this_property": ["r²SCAN single point with band energies, 9 runs (12 atoms, 144 k-points): from 12 s (bands at 295 k-points) to 91 s (bands at 1,904 k-points) on 16 vCPUs, summing to 5.1 min.", "BoltzTraP2, band interpolation and Boltzmann transport, 5 runs (12 atoms): from 2 s (6 bands, 52 irreducible k-points) to 19 s (9 bands, 1,904 irreducible k-points) on 4 vCPUs (AMD EPYC), summing to 36 s.", "Together these used 84 vCPU-minutes."]}}